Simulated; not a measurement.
{"formula": "Co2NiGe", "space_group": "P4/mmm", "property": "Bader charges", "method": {"name": "r²SCAN, with Bader's analysis of the density", "program": "our DFT code", "known_error": "In our tests on over 100 crystals, our DFT code's and VASP's mean charges of an element differed by 0.01 e in the median, and by about 0.3 e at most, in perchlorates, where our DFT code's match a calculation with all the electrons."}, "notes": ["A Bader charge is not an oxidation state: in a salt it's usually smaller, and in an alloy it also counts how the atoms share the space.", "Our own script averages the atoms' charges, and gives any maximum of the density on a bond between two like atoms of a non-metal or metalloid to those atoms.", "Electrons between the atoms, as in an electride, count as an atom's unless the density has a maximum there.", "The remaining notes are on the crystal's structure and ground state.", "r²SCAN puts the magnetic metals Cr, Fe and Co too low in energy beside many of their compounds, so one that has been made can seem unstable, most of all where that element is among its competing phases.", "r²SCAN can give a metal moments that are too large, or that the real one lacks, and can choose the wrong order."], "values": {"mean_charges_e": {"Co": 0.09, "Ni": -0.23, "Ge": 0.04}, "mean_basin_volumes_Å3": {"Co": 10.7, "Ni": 11.2, "Ge": 12.9}}, "structure": {"cell": {"a": 3.483, "c": 3.757}, "sites": [["Co", "2e", 0, 0.5, 0.5], ["Ni", "1a", 0, 0, 0], ["Ge", "1c", 0.5, 0.5, 0]], "relaxed_in": "r²SCAN", "starting_structure": "a calculated one from the Alexandria database"}, "ground_state": {"method": "r²SCAN", "program": "our DFT code", "energy_above_hull_meV_per_atom": 57, "magnetic_order": "antiferromagnetic"}, "run_times": {"this_property": ["Our DFT code, r²SCAN single point with Bader charges (8 atoms, 968 k-points, spin-polarised): 63 s on 4 vCPUs (Intel Xeon)."]}}